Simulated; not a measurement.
{"formula": "Cu2In2Se3S", "space_group": "C2", "property": "point defect", "of": {"defect": "Tm on In's site"}, "method": {"name": "HSE06 supercell at one k-point, with the atoms held where r²SCAN left them after a search in PBEsol, and corrected for its size, with the 4f electrons of Tm held in the core, as many as Tm³⁺ has", "program": "VASP 6.6.1, with our DFT code for the band gap and the permittivities, and pydefect 0.10.1 for the correction", "known_error": "This sort of defect wasn't checked systematically, but donors' levels deeper than 0.1 eV were 0.3 eV from measured ones on average, and anion vacancies' 0.5 eV; any level at which the 4f shell of Tm gains or loses an electron is missing, and so is any charge that needs one."}, "notes": ["Charges from +2 to −2 were calculated, in a supercell of 48 atoms whose images lie 10.7 Å apart. There, at one mean-value k-point, away from Γ, VASP relaxed 17 defect structures with PBEsol, and then, with r²SCAN, the best at each charge that the defect held. A relaxation stops, often at its first step in the second functional, once it is predicted to gain under 4 meV more in the first or 8 meV in the second, and that gain is counted. One that runs out of steps may have up to 50 meV left. The size correction (after Kumagai and Oba) uses a static permittivity of 12.3 to 13.2 by axis, from our DFT code's perturbation theory with r²SCAN. That functional gives this crystal a direct gap of only 0.15 eV, so the permittivity is a rough one, from a coarse k-mesh that avoids the points of high symmetry.", "VASP then ran HSE06 on one of the defect's structures and on the perfect cell, with the atoms held. Those are the states that were stable in r²SCAN or might become so, and the hybrid hasn't tested any other charge. The valence-band top is the perfect cell's highest level, moved by r²SCAN's step from its k-point to the true top, and the gap of 0.9 eV is HSE06's by our DFT code.", "The 4f electrons of Tm are held in the core, so any band edge, level or trapping that they would bring is left out.", "An electron that might trap itself beside it wasn't sought. Only the nearest neighbours are listed, so longer bonds may be left out.", "The remaining notes are on the crystal's structure and ground state.", "r²SCAN puts Cu's and Ag's filled d levels too high, so such a compound's gap is typically 0.6 to 1.1 eV too narrow, and can close."], "values": {"host_band_gap_eV": 0.88, "stable_charges": [0], "transition_levels": []}, "structure": {"cell": {"a": 12.878, "b": 5.727, "c": 5.736, "beta": 116.42}, "sites": [["Cu", "4c", 0.118, 0, 0.8516], ["In", "4c", 0.1237, 0.4808, 0.3776], ["Se", "2a", 0, 0.7674, 0], ["Se", "4c", 0.2502, 0.2362, 0.2175], ["S", "2b", 0, 0.215, 0.5]], "relaxed_in": "r²SCAN", "starting_structure": "a calculated one, made by putting other elements into a structure from the Materials Project or the Crystallography Open Database and relaxing it with the learned potential PET-OMat"}, "ground_state": {"method": "r²SCAN", "program": "our DFT code", "energy_above_hull_meV_per_atom": 2, "magnetic_order": "none"}, "notes_on_the_results": {"notes": ["The defect is neutral at every Fermi level, with no level found in the gap. No positive state was found to be stable in the gap. No negative state was found to be stable in the gap.", "Counting from the valence-band top, the study from r²SCAN's energies, in the same gap, has no level in the gap.", "At a charge of 0, it has 1 S at 2.58 Å and 3 Se at 2.71 Å, where In had 1 S at 2.52 Å and 3 Se at 2.61 Å."]}, "run_times": {"this_property": ["Our DFT code, r²SCAN single point (8 atoms, 48 k-points): 13 s on 4 vCPUs (AMD EPYC).", "Our DFT code, HSE06 single point, 2 runs (8 atoms, 75 k-points): 71 s to 1.7 min each on 16 vCPUs (AMD EPYC).", "Our DFT code, HSE06 single point with band energies (8 atoms, 75 k-points, bands at 5 k-points): 98 s on 16 vCPUs (AMD EPYC).", "Our DFT code, r²SCAN single point with band energies (8 atoms, 5×5×5 k-mesh, bands at 4 k-points): 17 s on 4 vCPUs (AMD EPYC).", "Our DFT code, r²SCAN DFPT permittivity and Born charges with their ground state (8 atoms, 50 k-points): 2.9 min on 16 vCPUs (AMD EPYC).", "Our DFT code, r²SCAN DFPT Γ-point phonons with their ground state (8 atoms, 50 k-points): 15 min on 16 vCPUs (AMD EPYC).", "pydefect, finite-size charge corrections, 15 runs: 2 to 3 s each on 4 vCPUs, summing to 31 s.", "Its runs, timed or not, include those on the perfect crystal, and the semilocal search for the defect's structures."]}}